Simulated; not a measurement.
{"formula": "HfV2H4", "space_group": "I4_1/a", "property": "optical response and colour of a metal", "method": {"name": "r²SCAN", "program": "dft", "known_error": "In our tests on 21 metals, its reflectance near 633 nm missed the measured one by 4 percentage points in the median, but by 19 to 28 in copper, TiN and AuAl₂, and in an earlier test by 38 in VN."}, "notes": ["The spectrum is that of independent particles, without local fields or spin–orbit coupling. The free electrons' damping isn't calculated, but taken as 0.1 eV. The transitions between bands are smeared by 0.1 eV, and their lifetimes, which would smooth peaks and dips, are left out.", "A reflectance is a flat surface's at normal incidence, and the colour is that of its mirror reflection in daylight. They and ε are means over polarisations. The film is free-standing and has that mean ε, and the sunlight is AM1.5G. The sphere is far smaller than the wavelength, and a value for a range is a mean over photon energy.", "The lowest plasmon is taken as the first energy at which ε₁ rises through zero with an ε₂ under 2, or under 5 if that zero is sharp. The strongest peak of energy loss can lie far higher. Over 8 eV ε₁ often grazes zero, so the plasmon can be many eV wide, and another zero could have counted. Its energy hasn't been tested against measurement."], "structure": {"origin_choice": 2, "cell": {"a": 5.392, "c": 7.796}, "sites": [["Hf", "4a", 0, 0.25, 0.125], ["V", "8d", 0, 0, 0.5], ["H", "16f", 0.1812, 0.067, 0.3136]], "relaxed_in": "r²SCAN", "starting_structure": "a calculated one from the Materials Project"}, "values": {"unscreened_plasma_energy_of_free_electrons_eV": 3.18, "least_unscreened_plasma_energy_over_polarisations_eV": 2.86, "polarisation_of_plasmon_and_onset": "across c", "lowest_plasmon_eV": 21.81, "interband_onset_eV": null, "reflectance_percent": {"450 nm": 54, "550 nm": 61, "633 nm": 57, "650 nm": 58}, "permittivity_at_633_nm": {"ε1": 0.81, "ε2": 26}, "interband_ε2": {"0.5 eV": 68, "0.75 eV": 48, "1 eV": 39, "1.25 eV": 31, "1.5 eV": 27, "2 eV": 26, "3 eV": 13, "5 eV": 6.0}, "colour_CIELAB": {"L*": 82, "a*": -3, "b*": 4, "C*": 6}, "sunlight_absorbed_by_an_opaque_piece_percent": 40, "daylight_through_a_10_nm_film_percent": 18, "width_of_hyperbolic_range_eV": 0.0, "absorption_of_a_small_sphere_in_water_um2_per_um3": {"400 to 700 nm": 15, "700 to 1350 nm": 4.6}, "mean_interband_ε2_from_800_to_2500_nm": 40}, "ground_state": {"method": "r²SCAN", "program": "dft", "energy_above_hull_meV_per_atom": 38, "magnetic_order": "none"}, "notes_on_the_results": {"notes": ["The free electrons' plasma energy is 3.18 eV (3.3 across c and 2.9 along c). The plasmon is given for light polarised across c, where the crystal conducts best. That polarisation's ε₁ first rises through zero at 1.33 eV, but with an ε₂ of 28 that is too damped to count as a plasmon. The lowest zero that is sharp, or has little loss, is the plasmon at 21.81 eV.", "For light polarised across c, the ε₂ of the transitions between bands is already over 1 at 0.3 eV, the lowest energy that is looked at, so no onset is given. A clear window, in which it stays under 1 just above the plasmon, is looked for only where the plasmon lies under 5 eV.", "At 633 nm, depending on the polarisation, it reflects 56% across c and 60% along c, a contrast of 3 points by the unrounded values.", "The absorption of a small sphere of it in water has no strong, clear peak between 0.5 and 5 eV, but rises to 83 μm² per μm³ by 5 eV. The sphere's plasmon needs ε₁ near −3.5 and a small ε₂.", "From 0.49 eV to 1.32 eV, ε₁ is negative for one polarisation and positive for another, and that is the widest of several such stretches. But to count as hyperbolic it has to be larger in size than ε₂ in both, and no such range is 0.05 eV wide. Within that stretch it comes nearest at 0.64 eV, where ε is −14 + 58i across c and 7.8 + 58i along c."]}, "run_times": {"this_property": ["r²SCAN single point with independent-particle optics (14 atoms, 8×8×8 k-mesh, 72 empty bands): 19 min on 4 vCPUs (AMD EPYC)."]}}